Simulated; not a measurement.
{"material": "amorphous SiO₂/largely crystalline HfO₂ with an oxide layer of 50% Po and 50% Ta", "family": "dipole layers between amorphous silica and largely crystalline hafnia", "design": {"dopant": "Po", "codopant": "Ta", "share": 50}, "added_cations_1e14_per_cm2": {"Po": 3.63, "Ta": 3.63}, "method": "Learned potentials made this structure. NEP89 quenched the two films, and PET-MAD relaxed them, and then, with every mass set to 25 u, melted the middle of the stack at 5000 K, held it at 3200 K for 4.5 ps, cooled it to 1400 K in 9 ps and then to 100 K, and relaxed it. r²SCAN at 500 eV (PAW, Γ point, dipole correction) then relaxed it for up to 12 steps, towards 0.12 eV/Å. Atoms tagged 0 stayed where the potentials put them, and those tagged 2 moved as one body. The undoped stacks' and crystalline oxides' values were calculated beforehand in the DFT code, with the same PAW files. A threshold shift is the vacuum step of a blank, which is the same stack with a layer of HfO₂, less this stack's.", "check_against_measurements": "This method missed its check: for six elements, differences between mean shifts were 0.32 V off, where 0.25 was allowed and predicting no change gives 0.44. That supports a large change's direction, and not its size. The other quantities are unchecked. No measured shift was compared for Po.", "limits": "There is no silicon channel, gate metal or fixed charge, and the layer was put at the interface by hand. The potentials have no explicit long-range electrostatics. PET-MAD's energies favour large dipoles more than r²SCAN's do, so it probably exaggerates differences between layers. The slab's free faces can set its gap. The melt's height is fixed by an assumed volume for each oxide, which the added thickness mostly repeats.", "note": "This is one small glass. Its step scatters from glass to glass by 0.6 to 1.2 V, depending on the layer, so only the mean of many is a prediction. A state's shares are as the DFT code divides it among the atoms, and another division would give other shares.", "zero_of_the_shifts": "The blank only adds HfO₂ to HfO₂, which should shift nothing, yet its vacuum step lies 0.26 ± 0.05 V from that of the stack with no layer, for an unknown cause. So the zero of these shifts is unsure by about that much, and those from the blank were mostly more negative than the measured ones.", "threshold_shift_of_all_cells_V": {"mean": -0.796, "standard_error": 0.076, "cells": 125, "mean_from_the_stack_with_no_layer": -0.512}, "r2SCAN": {"vacuum_step_hafnia_less_silica_eV": -1.196, "slab_gap_eV": 2.705, "highest_filled_state_shares": {"O": 0.96, "Si": 0.0, "Hf": 0.04, "Po": 0.0, "Ta": 0.0}, "lowest_empty_state_shares": {"O": 0.47, "Si": 0.0, "Hf": 0.07, "Po": 0.45, "Ta": 0.0}, "threshold_shift_V": -0.748, "largest_force_left_eV_per_angstrom": 0.094, "dopants": {"Po": {"effective_coordination_number": 3.75, "oxygen_bond_angstrom": 2.116, "share_of_its_oxygens_on_Si": 0.29, "share_of_its_oxygens_on_Hf": 0.64}, "Ta": {"effective_coordination_number": 5.07, "oxygen_bond_angstrom": 1.947, "share_of_its_oxygens_on_Si": 0.05, "share_of_its_oxygens_on_Hf": 0.86}}, "Si_O_Si_bridges": 44, "oxygens_on_one_Si": 8, "O_O_bonds": 0}, "structure_from_the_learned_potentials": {"cell_angstrom": [10.5, 10.5, 30.0], "elements": "O O O O O Si Si O Si Si Si Si O O O O O O Si O O O Si O Si Si O Si Si O O O O O O Si O O O O Si O O O O Si Si Si O O O Si Si Si O O O O O O O Si O O O Si O O Si Si O O Hf Hf O Hf Hf O Hf O O O O O Hf O O O O Hf O O Hf Hf Hf Hf Hf O Hf O O Hf Hf O O O O O O O O Hf O O Hf O Hf O O O O O Hf O O Hf O O O O O Hf O O O O Hf O Hf O O O Hf O O O O Po O O O Ta O O Ta O Po Po O O O O O O Ta Po O O O Ta", "tags": "11100010101011010011110001001100010111001110101101010011110111000111000021212112221112111112212111112221211122222222222121111112212221112112122211111111111111111111111111", "positions_angstrom": [[7.665, 0.414, 10.382], [1.167, 7.86, 9.788], [7.908, 6.987, 12.564], [3.056, 2.138, 5.473], [9.836, 2.84, 7.766], [6.588, 8.017, 8.722], [9.407, 6.342, 12.491], [6.633, 6.939, 7.518], [2.715, 8.202, 9.493], [5.746, 5.693, 7.03], [6.585, 3.678, 12.654], [9.728, 3.36, 6.211], [9.885, 9.663, 10.436], [7.946, 8.861, 18.236], [7.892, 8.933, 8.568], [3.638, 1.255, 11.22], [4.562, 0.267, 6.64], [6.863, 2.815, 7.706], [6.584, 6.67, 11.697], [1.001, 3.146, 12.444], [7.571, 2.583, 11.958], [6.567, 7.265, 10.169], [1.737, 2.535, 6.307], [1.404, 1.349, 7.383], [3.181, 6.99, 6.886], [0.57, 6.386, 10.124], [0.522, 5.616, 8.715], [4.098, 9.515, 7.507], [0.16, 0.433, 11.127], [3.392, 1.62, 16.688], [2.936, 9.624, 8.658], [5.341, 8.984, 8.396], [10.031, 4.957, 6.336], [1.477, 10.469, 11.93], [1.696, 6.51, 6.485], [2.97, 0.415, 12.433], [3.496, 8.022, 10.87], [3.943, 9.673, 12.706], [3.284, 7.019, 8.52], [5.412, 4.876, 8.392], [2.72, 6.152, 14.522], [0.479, 1.521, 9.936], [9.564, 4.867, 13.121], [1.871, 3.975, 7.075], [3.175, 3.837, 11.093], [6.883, 3.196, 6.111], [1.971, 4.363, 12.048], [4.303, 2.709, 11.199], [3.531, 8.483, 6.384], [2.464, 4.865, 13.526], [0.426, 2.668, 5.351], [3.958, 8.093, 12.413], [5.512, 3.273, 8.506], [0.095, 1.511, 8.338], [9.64, 6.412, 10.86], [6.466, 5.038, 11.759], [1.493, 5.649, 11.219], [10.344, 7.418, 13.275], [6.562, 4.777, 5.982], [5.093, 2.984, 12.6], [5.41, 7.416, 12.506], [8.681, 10.061, 9.402], [9.449, 0.382, 8.24], [4.343, 6.039, 6.306], [8.344, 2.953, 5.503], [7.868, 0.989, 11.911], [5.405, 2.796, 10.025], [3.912, 5.581, 15.45], [0.892, 5.282, 7.176], [4.426, 1.811, 6.264], [4.299, 2.592, 7.687], [5.72, 2.302, 5.416], [7.43, 1.954, 24.219], [0.886, 2.972, 20.357], [2.178, 0.81, 24.639], [0.413, 9.32, 19.987], [3.93, 1.961, 24.219], [5.678, 10.094, 21.035], [8.453, 0.426, 17.503], [2.174, 6.064, 24.647], [0.427, 3.214, 22.64], [9.178, 8.504, 24.588], [1.446, 2.677, 15.509], [4.741, 9.378, 15.221], [3.917, 3.82, 20.378], [5.682, 0.81, 24.642], [1.382, 1.961, 18.59], [5.301, 3.656, 16.802], [7.273, 8.446, 15.21], [4.75, 5.795, 17.284], [9.603, 1.993, 20.567], [0.425, 5.739, 22.832], [3.925, 7.214, 24.216], [7.334, 3.986, 16.117], [9.178, 9.872, 23.11], [3.934, 0.466, 20.451], [7.374, 9.073, 20.272], [5.706, 4.578, 21.072], [9.863, 5.988, 19.218], [10.38, 10.304, 18.374], [9.175, 6.062, 24.649], [0.427, 1.957, 24.22], [5.679, 9.875, 23.114], [8.509, 7.163, 20.276], [5.677, 6.066, 24.646], [2.747, 2.091, 20.637], [8.869, 6.152, 17.6], [2.166, 9.915, 20.805], [7.43, 0.489, 22.821], [5.677, 3.252, 24.594], [9.178, 3.249, 24.602], [2.177, 9.878, 23.11], [2.174, 8.505, 24.582], [0.426, 8.465, 22.629], [7.428, 7.211, 24.219], [0.426, 0.492, 22.824], [9.177, 4.621, 23.127], [7.437, 3.212, 22.64], [5.674, 8.506, 24.588], [0.603, 7.618, 18.872], [3.928, 8.466, 22.63], [7.568, 0.557, 19.437], [1.22, 8.038, 16.751], [2.128, 4.504, 21.049], [8.633, 4.686, 20.638], [4.295, 9.125, 17.116], [6.717, 5.865, 16.16], [7.432, 8.461, 22.632], [3.926, 5.738, 22.833], [5.062, 2.22, 19.601], [3.931, 0.492, 22.826], [5.677, 4.626, 23.124], [2.179, 3.252, 24.594], [6.23, 10.492, 16.995], [4.29, 0.013, 18.596], [5.995, 7.529, 20.4], [0.426, 7.213, 24.216], [1.472, 6.573, 15.449], [5.342, 1.738, 17.622], [9.176, 0.805, 24.64], [6.528, 5.393, 18.685], [7.429, 5.738, 22.832], [2.174, 4.625, 23.123], [3.929, 3.214, 22.637], [9.289, 4.039, 15.759], [9.563, 8.077, 16.197], [3.036, 7.369, 13.504], [10.183, 3.093, 14.193], [9.227, 9.634, 20.977], [7.004, 0.168, 13.023], [3.195, 7.433, 17.294], [6.342, 10.376, 14.888], [6.953, 3.83, 14.198], [7.449, 2.358, 17.594], [1.29, 1.089, 17.032], [2.206, 9.799, 17.228], [7.718, 2.509, 20.327], [3.61, 2.76, 14.969], [0.906, 9.467, 15.194], [5.722, 7.699, 17.487], [3.798, 4.884, 18.766], [10.024, 1.402, 16.542], [9.511, 0.914, 12.224], [8.152, 0.289, 15.477], [7.616, 7.489, 16.816], [9.613, 9.046, 14.365], [0.354, 4.343, 19.093], [5.533, 1.579, 15.134], [2.882, 1.239, 13.804], [6.93, 5.948, 20.354]]}, "structure_after_r2SCAN": {"cell_angstrom": [10.5, 10.5, 30.0], "elements": "O O O O O Si Si O Si Si Si Si O O O O O O Si O O O Si O Si Si O Si Si O O O O O O Si O O O O Si O O O O Si Si Si O O O Si Si Si O O O O O O O Si O O O Si O O Si Si O O Hf Hf O Hf Hf O Hf O O O O O Hf O O O O Hf O O Hf Hf Hf Hf Hf O Hf O O Hf Hf O O O O O O O O Hf O O Hf O Hf O O O O O Hf O O Hf O O O O O Hf O O O O Hf O Hf O O O Hf O O O O Po O O O Ta O O Ta O Po Po O O O O O O Ta Po O O O Ta", "tags": "11100010101011010011110001001100010111001110101101010011110111000111000021212112221112111112212111112221211122222222222121111112212221112112122211111111111111111111111111", "positions_angstrom": [[7.673, 0.586, 10.279], [1.114, 7.964, 9.65], [7.912, 7.248, 12.536], [3.056, 2.138, 5.473], [9.836, 2.84, 7.766], [6.588, 8.017, 8.722], [9.405, 6.591, 12.377], [6.633, 6.939, 7.518], [2.694, 8.214, 9.464], [5.746, 5.693, 7.03], [6.692, 3.894, 12.694], [9.728, 3.36, 6.211], [9.838, 9.751, 10.491], [8.006, 9.313, 17.936], [7.892, 8.933, 8.568], [3.533, 1.57, 11.245], [4.562, 0.267, 6.64], [6.863, 2.815, 7.706], [6.56, 6.869, 11.738], [1.048, 3.3, 12.361], [7.639, 2.861, 11.849], [6.531, 7.342, 10.185], [1.737, 2.535, 6.307], [1.404, 1.349, 7.383], [3.181, 6.99, 6.886], [0.501, 6.515, 10.033], [0.522, 5.616, 8.715], [4.098, 9.515, 7.507], [0.136, 0.546, 11.117], [3.454, 2.217, 16.571], [2.936, 9.624, 8.658], [5.341, 8.984, 8.396], [10.031, 4.957, 6.336], [1.431, 10.647, 11.979], [1.696, 6.51, 6.485], [2.932, 0.648, 12.427], [3.421, 8.038, 10.866], [3.925, 9.895, 12.52], [3.284, 7.019, 8.52], [5.412, 4.876, 8.392], [2.578, 6.442, 14.454], [0.496, 1.578, 9.913], [9.588, 5.098, 12.938], [1.871, 3.975, 7.075], [3.29, 4.163, 11.182], [6.883, 3.196, 6.111], [1.94, 4.578, 11.993], [4.334, 2.95, 11.234], [3.531, 8.483, 6.384], [2.268, 5.164, 13.482], [0.426, 2.668, 5.351], [3.926, 8.301, 12.368], [5.512, 3.273, 8.506], [0.095, 1.511, 8.338], [9.563, 6.634, 10.734], [6.464, 5.252, 11.837], [1.422, 5.82, 11.144], [10.364, 7.668, 13.125], [6.562, 4.777, 5.982], [5.189, 3.179, 12.616], [5.382, 7.636, 12.513], [8.659, 10.096, 9.393], [9.449, 0.382, 8.24], [4.343, 6.039, 6.306], [8.344, 2.953, 5.503], [7.87, 1.263, 11.759], [5.416, 2.878, 10.047], [3.796, 5.795, 15.302], [0.892, 5.282, 7.176], [4.426, 1.811, 6.264], [4.299, 2.592, 7.687], [5.72, 2.302, 5.416], [7.512, 2.605, 23.869], [0.962, 3.523, 20.079], [2.259, 1.461, 24.288], [0.491, 9.733, 19.764], [4.012, 2.611, 23.868], [5.763, 10.66, 20.697], [8.587, 0.838, 17.25], [2.256, 6.715, 24.296], [0.509, 3.864, 22.29], [9.259, 9.154, 24.238], [1.497, 3.05, 15.3], [4.825, 9.821, 15.028], [3.99, 4.367, 20.09], [5.764, 1.461, 24.292], [1.39, 2.388, 18.369], [5.501, 4.144, 16.559], [7.284, 8.907, 14.964], [4.789, 6.251, 16.99], [9.679, 2.55, 20.164], [0.507, 6.39, 22.482], [4.007, 7.865, 23.866], [7.575, 4.651, 16.134], [9.26, 10.522, 22.759], [4.01, 1.021, 20.137], [7.455, 9.598, 19.984], [5.777, 5.169, 20.726], [9.904, 6.425, 18.828], [10.474, 10.643, 18.071], [9.257, 6.713, 24.299], [0.508, 2.608, 23.869], [5.761, 10.526, 22.763], [8.627, 7.692, 19.932], [5.759, 6.717, 24.295], [2.821, 2.658, 20.338], [8.798, 6.419, 17.226], [2.227, 10.475, 20.461], [7.512, 1.14, 22.471], [5.759, 3.903, 24.243], [9.26, 3.899, 24.251], [2.258, 10.528, 22.76], [2.256, 9.156, 24.232], [0.508, 9.116, 22.279], [7.51, 7.862, 23.868], [0.508, 1.143, 22.473], [9.259, 5.272, 22.776], [7.519, 3.862, 22.29], [5.755, 9.157, 24.238], [0.662, 8.049, 18.579], [4.01, 9.117, 22.28], [7.653, 1.037, 19.144], [1.251, 8.526, 16.536], [2.207, 5.098, 20.703], [8.706, 5.228, 20.234], [4.335, 9.58, 16.894], [6.683, 6.398, 15.759], [7.514, 9.112, 22.282], [4.008, 6.389, 22.483], [5.164, 2.755, 19.33], [4.013, 1.143, 22.476], [5.759, 5.277, 22.774], [2.261, 3.902, 24.243], [6.413, 11.031, 16.784], [4.38, 0.522, 18.305], [6.093, 8.05, 20.073], [0.507, 7.864, 23.865], [1.372, 6.913, 15.401], [5.446, 2.253, 17.346], [9.258, 1.456, 24.289], [6.609, 5.875, 18.326], [7.511, 6.389, 22.482], [2.256, 5.275, 22.772], [4.011, 3.865, 22.286], [9.49, 4.507, 15.609], [9.564, 8.454, 15.952], [2.987, 7.677, 13.502], [10.165, 3.385, 14.1], [9.309, 10.216, 20.651], [6.94, 0.51, 12.85], [3.243, 7.901, 16.965], [6.414, 10.828, 14.731], [7.191, 4.05, 14.205], [7.653, 2.948, 17.543], [1.382, 1.57, 16.796], [2.302, 10.292, 16.92], [7.792, 3.0, 19.898], [3.652, 3.143, 14.753], [0.903, 9.839, 14.922], [5.76, 8.175, 17.249], [3.848, 5.377, 18.447], [10.092, 1.861, 16.294], [9.482, 1.117, 12.152], [8.302, 0.666, 15.201], [7.617, 7.943, 16.535], [9.642, 9.349, 14.113], [0.455, 4.843, 18.742], [5.521, 1.995, 15.011], [2.96, 1.444, 13.818], [7.032, 6.472, 20.001]]}, "run_times": ["melt and quench of 2 cells with the learned potential PET-MAD, 64 runs (170 atoms): 2,126 to 9,686 s each on 4 vCPUs (AMD EPYC, Intel Xeon).", "r²SCAN relaxation, 126 runs (170 atoms): 477 to 2,727 s each on 16 vCPUs (AMD EPYC, Intel Xeon).", "HSE06 single point, 4 runs (170 atoms): 732 to 1,342 s each on 16 vCPUs (AMD EPYC, Intel Xeon)."]}